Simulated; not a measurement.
{"formula": "SrCaAgBi", "space_group": "F-43m", "property": "Seebeck coefficient against doping and temperature", "of": {"carriers": "electrons"}, "method": {"name": "Boltzmann equation at a constant relaxation time, on HSE06's bands with spin–orbit coupling, as our own script fitted them to its levels and r²SCAN's", "program": "The DFT code and BoltzTraP2 26.3.1", "known_error": "In our tests on five undoped semimetals at 300 K, it had the wrong sign in two, and missed the measured coefficients by 8 to 79 μV/K, while it gave another, Fe₂VAl, a false gap of about 1 eV. In later tests with the DFT code on ScAs and WSi₂, whose bands overlap by over 1 eV, it had the right signs, and missed their small coefficients by up to 7 μV/K. In our tests on 16 doped crystals with gaps under 1 eV in r²SCAN, it missed 66 measured coefficients by 20 μV/K in the median, and nine in ten by under 70."}, "notes": ["BoltzTraP2 interpolated the bands from 460 k-points that symmetry leaves distinct, and misses further points near the edges by about 4 meV.", "Each mass is that of one parabolic band with as many electrons and the same conductivity or Seebeck coefficient. Those are of the electrons alone, and count the undoped crystal's own among them.", "While one sign of carrier conducts, the coefficient depends on how the relaxation time changes with energy, and not on its length. The second set of values has scattering in proportion to the density of states, which in doped crystals missed measurements by more, nearly always falling short, and sometimes had the wrong sign.", "Doping only moves the Fermi level in the static crystal's bands, which is crude at 10²¹ per cm³. Phonon drag and polarons are left out, and whether the crystal can be so doped or so heated isn't calculated.", "The remaining notes are on the crystal's structure and ground state.", "The ground state's two gaps alone don't show whether spin–orbit coupling has inverted the bands."], "caution": "Some of these results are doubtful; see the notes after them.", "values": {"net_doping_per_cm3": [1e+18, 1e+19, 1e+20, 1e+21], "seebeck_coefficient_microvolt_per_K": {"300 K": [-14, -94, -131, -61], "600 K": [-32, -52, -164, -104], "900 K": [-33, -41, -106, -131]}, "seebeck_coefficient_with_scattering_by_density_of_states_microvolt_per_K": {"300 K": [-44, -77, -6, -36], "600 K": [-6, -11, -38, -49], "900 K": [11, 9, -12, -55]}, "conductivity_over_relaxation_time_1e18_per_ohm_m_s": {"300 K": [4.5, 5.2, 21, 150], "600 K": [16, 16, 23, 140], "900 K": [33, 33, 37, 130]}, "undoped_seebeck_coefficient_microvolt_per_K": {"300 K": -3, "600 K": -30, "900 K": -33}, "undoped_seebeck_coefficient_with_scattering_by_density_of_states_microvolt_per_K": {"300 K": -38, "600 K": -5, "900 K": 11}, "undoped_conductivity_over_relaxation_time_1e18_per_ohm_m_s": {"300 K": 4.5, "600 K": 16, "900 K": 33}, "undoped_carriers_of_each_sign_per_cm3": {"300 K": 7.7e+18, "600 K": 4.1e+19, "900 K": 1.1e+20}, "fermi_level_above_the_conduction_band_bottom_eV": {"300 K": [-0.02, 0.0, 0.08, 0.23], "600 K": [-0.02, -0.01, 0.04, 0.22], "900 K": [-0.03, -0.03, 0.01, 0.2]}, "conductivity_mass_in_electron_masses": {"300 K": [0.094, 0.097, 0.13, 0.19], "600 K": [0.14, 0.15, 0.16, 0.2], "900 K": [0.18, 0.18, 0.18, 0.21]}, "seebeck_mass_in_electron_masses": {"300 K": [0.61, 0.62, 1.1, 2.1], "600 K": [1.3, 1.3, 1.4, 1.9], "900 K": [1.6, 1.6, 1.6, 1.8]}, "highest_power_factor_over_relaxation_time_1e10_W_per_m_K2_s": {"300 K": 61, "600 K": 160, "900 K": 230}, "doping_at_that_power_factor_per_cm3": {"300 K": 5e+20, "600 K": 7e+20, "900 K": 1e+21}, "seebeck_coefficient_at_that_power_factor_microvolt_per_K": {"300 K": -85, "600 K": -125, "900 K": -131}, "with_a_coefficient_of_at_least_100_microvolt_per_K": {"highest_power_factor_over_relaxation_time_1e10_W_per_m_K2_s": {"300 K": 60}, "doping_at_that_power_factor_per_cm3": {"300 K": 3e+20}, "seebeck_coefficient_at_that_power_factor_microvolt_per_K": {"300 K": -101}}, "gap_of_these_bands_eV": 0.05}, "structure": {"cell": {"a": 7.789}, "sites": [["Sr", "4a", 0, 0, 0], ["Ca", "4b", 0.5, 0.5, 0.5], ["Ag", "4c", 0.25, 0.25, 0.25], ["Bi", "4d", 0.75, 0.75, 0.75]], "relaxed_in": "r²SCAN+rVV10", "starting_structure": "a calculated one from the Alexandria database"}, "ground_state": {"method": "r²SCAN+rVV10", "program": "dft", "energy_above_hull_meV_per_atom": 102, "magnetic_order": "none"}, "notes_on_the_results": {"notes": ["The bands are r²SCAN's, corrected by a fit to HSE06's own levels at 73 k-points. Near the edges the fit misses a point that is left out of it by about 17 meV, on average.", "The bands have a gap of 0.05 eV, against a gap of 0.06 eV in r²SCAN with spin–orbit coupling. A narrow gap or an overlap can change much with the method, and these results with it.", "Within 0.3 eV of their bottom, the conduction bands have minima at a point near k = (0.56, 0.46, 0.46) (4 valleys, in one spin–orbit branch), at a point near k = (0.4, 0, 0) (6 valleys, 0.09 eV higher) and at a point near k = (0.54, 0.52, 0.44) (4 valleys, in one spin–orbit branch, 0.10 eV higher). Here k is in the reciprocal axes of the conventional cell. Near the conduction band's bottom the fit misses one of HSE06's own levels by 65 meV, so a valley there may be only the fit's, and the electrons' masses and coefficients may be well off. Valleys with a barrier of under 15 meV between them count as one. Where the coupling parts the spins, a valley that is named for a point may lie beside it.", "The undoped crystal's own electrons and holes change the coefficient by 10 μV/K or more up to 10¹⁹ per cm³ at 300 K, up to 10²⁰ at 600 K and up to 10²⁰ at 900 K, and the second set's often at heavier doping and lower temperature too. Those values hang on the gap, and on giving electrons and holes the same relaxation time.", "The undoped values hang on the gap, and the coefficient above all on the assumption that electrons and holes have the same relaxation time. At 900 K the two sets disagree even in its sign, so the bands alone don't settle it.", "The highest power factor is sought among the dopings of 10¹⁷ to 10²¹ per cm³ that give the coefficient the carriers' own sign, and leave the Fermi level within 0.5 eV of the gap. At 900 K it is still rising at one of those limits. At 300 K its coefficient is under 100 μV/K in size, so the carriers' own conduction of heat would leave a poor thermoelectric.", "The remaining notes are on the crystal's structure and ground state.", "In r²SCAN+rVV10, a gap as narrow as this crystal's is often half the real one, or less."]}, "run_times": {"this_property": ["r²SCAN single point, 2 runs (4 atoms): 7 s (4×4×4 k-mesh) and 8 s (7×7×7 k-mesh) on 4 vCPUs (AMD EPYC).", "r²SCAN single point with band energies, 6 runs (4 atoms, 6×6×6 k-mesh): from 9 s (bands at 19 k-points) to 11 s (bands at 51 k-points) on 4 vCPUs (AMD EPYC), summing to 60 s.", "r²SCAN+SOC single point with band energies, 2 runs (4 atoms, 6×6×6 k-mesh): 17 s (bands at 8 k-points) and 22 s (bands at 20 k-points) on 4 vCPUs (Intel Xeon).", "r²SCAN+SOC single point with band energies, 5 runs (4 atoms, 6×6×6 k-mesh): from 11 s (bands at 85 k-points) to 28 s (bands at 127 k-points) on 16 vCPUs (Intel Xeon), summing to 99 s.", "Gaussian-process model of a hybrid's correction to the bands, 4 runs: 2 to 4 s each on 4 vCPUs (AMD EPYC), summing to 12 s.", "HSE06+SOC single point with band energies, 3 runs (4 atoms, 4×4×4 k-mesh, light settings): from 94 s (bands at 20 k-points) to 2.9 min (bands at 25 k-points) on 16 vCPUs (Intel Xeon), summing to 6.5 min.", "BoltzTraP2, band interpolation and Boltzmann transport (4 atoms, 8 bands, 460 irreducible k-points): 15 s on 4 vCPUs (AMD EPYC).", "BoltzTraP2, band interpolation and search for valleys (4 atoms, 8 bands, 460 irreducible k-points): 16 s on 4 vCPUs (AMD EPYC).", "Together these used 2.4 vCPU-hours."]}}